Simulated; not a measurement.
{"series": "the reactions of one O vacancy (at O63, a vacancy of O) in a stack of amorphous HfO₂ on amorphous In₂O₃, by the reagent", "what_changes": "the reagent", "about": "These values are gathered from the members' own records, and the series may have further members that aren't given here. A pair of members is compared in the methods that have both. The methods disagree on it if two put it in opposite orders, each by more than any stated margin, and it's otherwise too close to tell if one is within that margin. Signs are counted likewise. A percentage is null where the mean size is within the margin. Agreement between methods doesn't show that they're right.", "quantities": [{"quantity": "the reverse barrier, in eV", "methods_and_checks": [{"for": ["H that leaves"], "about": "Plane-wave PAW DFT, with waves that fade out about a cutoff of 510 eV and end at 561, the one k-point (¼, ¼, ¼) and 0.01 eV of Gaussian smearing. A learned potential proposed each route, and r²SCAN and HSE06 each relaxed its ends and its elastic band, unless a member's note says otherwise. The other hybrids are single points on HSE06's path, and the other functionals on r²SCAN's. Each member has its own lowest route, so the partner atoms can differ, as well as what the series changes. A route has a start and an end. Each is this route's own local minimum, with the reactants or the products side by side, and their lowest form can lie well under it. Against 10 measured activation energies of H₂'s reaction with dangling bonds and of the H's loss, with zero-point terms, HSE06 was 0.35 eV off on average (16% of their size). That missed our marks, but beat predicting no change between like cases. The others' mean misses were: HISS 0.36 eV (17%), r²SCAN 0.39 eV (18%). At the Si and Ge of a channel, its barriers counted from H₂ in the gas were on average 0.33 eV too low (21%), and its energies to free an H atom 0.48 eV too high (18%). Some of the measured barriers count from H₂ dissolved in the oxide, which could move that first error by 0.1 eV (6%) either way. Those are all in Si, SiGe, SiC or SiO₂, and no other material's, passivant's or step's energy was checked."}, {"for": ["H₂"], "about": "Plane-wave PAW DFT, with waves that fade out about a cutoff of 510 eV and end at 561, the one k-point (¼, ¼, ¼) and 0.01 eV of Gaussian smearing. A learned potential proposed each route, and r²SCAN and HSE06 each relaxed its ends and its elastic band, unless a member's note says otherwise. The other hybrids are single points on HSE06's path, and the other functionals on r²SCAN's. Each member has its own lowest route, so the partner atoms can differ, as well as what the series changes. A route has a start and an end. Each is this route's own local minimum, with the reactants or the products side by side, and their lowest form can lie well under it. A site alone was relaxed once from the clean stack's structure, with no search for lower forms. Against 10 measured activation energies of H₂'s reaction with dangling bonds and of the H's loss, with zero-point terms, HSE06 was 0.35 eV off on average (16% of their size). That missed our marks, but beat predicting no change between like cases. The others' mean misses were: HISS 0.36 eV (17%), r²SCAN 0.39 eV (18%). At the Si and Ge of a channel, its barriers counted from H₂ in the gas were on average 0.33 eV too low (21%), and its energies to free an H atom 0.48 eV too high (18%). Some of the measured barriers count from H₂ dissolved in the oxide, which could move that first error by 0.1 eV (6%) either way. Those are all in Si, SiGe, SiC or SiO₂, and no other material's, passivant's or step's energy was checked."}], "members": [{"member": "H that leaves", "note": "The step is H in the O vacancy → the vacancy + H on a nearby anion, in a cell of charge +1. In HSE06 the program warned that an end may lie above its minimum, which would make the barrier from it too low. In r²SCAN an atom over 5 Å away moves by over 0.4 Å between the ends, so the energies may include a change in the stack itself. In r²SCAN another route's end, with the products placed otherwise, lies 2.21 eV under this one's, so the barrier from there is that much higher. The two paths differ in whether In10–O176, In33–O242, In42–O94 and In40–O176 change, so some of the functionals' spread may come from that.", "HSE06": 0.6, "HISS": 0.51, "r²SCAN": 0.61}, {"member": "H₂", "note": "The step is the O vacancy + H₂ → 2 H on its cations. In HSE06 and r²SCAN an atom over 5 Å away moves by over 0.4 Å between the ends, so the energies may include a change in the stack itself. The two paths differ in whether In32–O80, In37–O53 and Hf138–O215 change, so some of the functionals' spread may come from that.", "HSE06": 0.87, "HISS": 1.08, "r²SCAN": 0.8, "r²SCAN+rVV10": 0.78, "RPBE": 0.58}], "agreement": {"margin": 0.05, "all methods": {"on_each_member's_sign": {"agree": 2, "disagree": 0}, "on_each_pair's_order": {"agree": 1, "disagree": 0}}, "HISS against HSE06": {"on_each_member's_sign": {"agree": 2, "disagree": 0}, "on_each_pair's_order": {"agree": 1, "disagree": 0}, "mean_difference": 0.06, "mean_absolute_difference_as_percent_of_the_mean_size": 20.4, "mean_absolute_difference_in_changes_between_members_as_percent_of_their_mean_size": 111.1}, "r²SCAN against HSE06": {"on_each_member's_sign": {"agree": 2, "disagree": 0}, "on_each_pair's_order": {"agree": 1, "disagree": 0}, "mean_difference": -0.03, "mean_absolute_difference_as_percent_of_the_mean_size": 5.4, "mean_absolute_difference_in_changes_between_members_as_percent_of_their_mean_size": 29.6}}}]}